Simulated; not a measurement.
{"material": "amorphous Al₀.₇Hf₀.₃O₁.₂N₀.₃ on monolayer MoS₂", "family": "amorphous insulators on monolayer channels", "design": {"channel": "MoS2", "host": "Al", "guest": "Hf", "share": 0.3, "nitrogen": 0.2}, "what": "one periodic stack of amorphous Al₀.₇Hf₀.₃O₁.₂N₀.₃ and monolayer MoS₂, with two interfaces", "formula": "Al37Hf16Mo12H8N17O66S24", "method": "A stack is periodic, with one perfect trigonal prismatic sheet of 12 formula units between the two faces of a film of the insulator. The film was melted and quenched alone by the learned potential PET-MAD, with every mass set to 25 u, and four hydrogens on each face, which extra anions balance (two H₂O in an oxide). Restraints kept it within 21 Å, the anions apart, and each hydrogen on an anion near its face. That potential, with D3's dispersion, laid the sheet on the film and set the stack's height. Then r²SCAN+rVV10 relaxed its atoms for up to about eight steps at Γ, and r²SCAN at one other k-point lined up the sheet and the film's middle by the potentials at their atoms. The insulator's edges are medians over 6 cells of the glass alone, which PET-MAD quenched and r²SCAN relaxed. They are from PBE0 with 1/ε∞ of exact exchange, in one snapshot of PET-MAD's zero-point and 300 K vibrations. The sheet is cut from the 2H crystal, as r²SCAN+rVV10 relaxes that. Its edges are the free sheet's in HSE06, each moved as spin–orbit coupling moves r²SCAN's. The code is our DFT code, but for the crystal, the spin–orbit shifts and the glass's ε∞, which are VASP's.", "check_against_measurements": {"summary": "This method failed its check, against 20 barriers for holes by photoemission on MoS₂ and WS₂ of one or more layers. A change of insulator was 1.31 eV off (root mean square), where 0.5 was allowed and predicting no change gives 1.28. The values were 1.0 eV off, and the worst, one each of TiO₂ and ZnO, 2.5 eV. Three changes of channel on silica were 0.95 eV off, against 0.57. Six conduction edges by internal photoemission were from 0.4 eV too low to 1.4 eV too high. These figures are from before hydrogen was tethered to the anions in the melt. The channel's gap, which the barrier for electrons subtracts, is unchecked, as are the density, the permittivity and the bonds.", "properties": {}}, "caveats": ["The barriers rest on the dipoles of the film's faces, which the potential and the assumed amount of hydrogen set, and the standard errors leave that out. The potential feels no long-range field, and nothing keeps a film unpolarised. So a stack's barriers are for the film's middle, between faces whose own can differ by 2 eV. An insulator that is grown on a sheet may meet it quite differently, and its screening of the sheet's gap isn't included.", "A stack has a gap if r²SCAN gives it over 0.3 eV at its one k-point. The others are averaged in, and the mean is unsound if they are the majority.", "By our own rule, a cell is partly crystallised if its cations' strongest Bragg peak is over half a perfect crystal's. Glassy ones have 0.15 to 0.4 of it, and some lie between.", "The hybrid's gaps of these glasses can miss those of real films by about 2 eV either way. Silica's is 9.9 eV against a measured 8.9 (Afanas'ev and Stesmans, 2000).", "The quick quench leaves defects in some films, such as molecules of water, or silicon with under four anions."], "against_photoemission": "This very pair wasn't compared. In the check's Al₀.₇₁Hf₀.₂₉O₁.₆₅ on multilayer MoS₂, the barrier for holes is 0.25 eV below one group's measured value. Nitrogen moves the valence edge, and this design may miss by another amount.", "this_stack": {"electron_barrier_ev": 2.818, "hole_barrier_ev": 0.465, "r2scan_gap_at_one_k_point_ev": 0.911}, "mean_of_all_stacks": {"electron_barrier_ev": 2.07, "hole_barrier_ev": 1.207, "percent_with_a_gap": 100.0}, "partly_crystallised": false, "strongest_bragg_peak_of_the_cations": 0.207, "closest_pair_across_without_hydrogen": {"atoms": "S–O", "angstrom": 2.69}, "hydrogens_on_no_anion": 0, "oxygens_with_two_or_more_hydrogens": 0, "quench_ps": 13.8, "structure_from_learned_potential": {"lattice_angstrom": [[11.0, 0.0, 0.0], [-5.5, 9.526, 0.0], [0.0, 0.0, 25.86]], "sites_fractional": [["Mo", 0.1606, 0.6827, 0.0524], ["S", 0.8262, 0.3508, 0.9925], ["S", 0.8243, 0.3465, 0.1116], ["Mo", 0.3278, 0.0152, 0.0519], ["S", 0.9931, 0.682, 0.9928], ["S", 0.9952, 0.6819, 0.1133], ["Mo", 0.1603, 0.1818, 0.0516], ["S", 0.8254, 0.845, 0.995], ["S", 0.8284, 0.85, 0.1136], ["Mo", 0.328, 0.514, 0.0524], ["S", 0.9911, 0.1827, 0.9919], ["S", 0.995, 0.1832, 0.1124], ["Mo", 0.4945, 0.8488, 0.0527], ["S", 0.1607, 0.5154, 0.9922], ["S", 0.1604, 0.5148, 0.1111], ["Mo", 0.4947, 0.3483, 0.052], ["S", 0.1596, 0.0133, 0.9923], ["S", 0.1625, 0.0171, 0.1123], ["Mo", 0.6598, 0.681, 0.0544], ["S", 0.3281, 0.3485, 0.9916], ["S", 0.3273, 0.3468, 0.1119], ["Mo", 0.8271, 0.0156, 0.0529], ["S", 0.4956, 0.6817, 0.993], ["S", 0.4918, 0.6812, 0.1136], ["Mo", 0.6601, 0.1811, 0.0519], ["S", 0.3281, 0.8483, 0.9921], ["S", 0.3276, 0.8504, 0.1123], ["Mo", 0.827, 0.516, 0.0532], ["S", 0.4943, 0.1814, 0.9917], ["S", 0.4937, 0.1812, 0.1121], ["Mo", 0.9945, 0.8479, 0.0535], ["S", 0.6621, 0.5187, 0.9936], ["S", 0.6595, 0.5137, 0.1136], ["Mo", 0.9921, 0.3481, 0.052], ["S", 0.6617, 0.0148, 0.9921], ["S", 0.6608, 0.0162, 0.1129], ["O", 0.9621, 0.6964, 0.7322], ["O", 0.4322, 0.3166, 0.7456], ["O", 0.6051, 0.6122, 0.7083], ["O", 0.8615, 0.0014, 0.4946], ["O", 0.0739, 0.1597, 0.3829], ["Al", 0.0622, 0.6811, 0.6743], ["N", 0.7649, 0.0604, 0.6663], ["O", 0.2732, 0.692, 0.2157], ["N", 0.6266, 0.9723, 0.5651], ["O", 0.7637, 0.4168, 0.4111], ["Al", 0.6025, 0.4207, 0.3045], ["Al", 0.581, 0.2955, 0.7531], ["Al", 0.1063, 0.2982, 0.3353], ["Al", 0.4661, 0.6139, 0.6803], ["Al", 0.9415, 0.3631, 0.8147], ["Hf", 0.4962, 0.5156, 0.7776], ["O", 0.0332, 0.9962, 0.5859], ["Al", 0.7609, 0.0698, 0.33], ["N", 0.6357, 0.8751, 0.3214], ["Hf", 0.7663, 0.5852, 0.6757], ["N", 0.6572, 0.5733, 0.3464], ["O", 0.5624, 0.9702, 0.7535], ["Al", 0.0103, 0.9244, 0.6502], ["O", 0.7956, 0.6132, 0.4779], ["N", 0.2065, 0.6361, 0.6743], ["O", 0.5304, 0.8218, 0.4664], ["Hf", 0.9301, 0.142, 0.4359], ["Al", 0.6888, 0.1637, 0.5543], ["Al", 0.645, 0.6, 0.5126], ["N", 0.9047, 0.5348, 0.6456], ["Al", 0.7109, 0.5535, 0.4117], ["Hf", 0.7043, 0.8833, 0.6223], ["Hf", 0.4268, 0.8064, 0.2626], ["O", 0.1046, 0.4686, 0.7834], ["O", 0.9725, 0.5021, 0.3378], ["O", 0.3512, 0.4346, 0.8314], ["O", 0.8498, 0.308, 0.5717], ["O", 0.1998, 0.4831, 0.2929], ["O", 0.4756, 0.38, 0.2516], ["Al", 0.1109, 0.864, 0.7657], ["Al", 0.8828, 0.1396, 0.8776], ["O", 0.1003, 0.4591, 0.5813], ["Al", 0.3396, 0.4271, 0.2624], ["Al", 0.2266, 0.0963, 0.5831], ["N", 0.4776, 0.626, 0.2655], ["O", 0.6172, 0.4035, 0.8841], ["Hf", 0.6292, 0.2067, 0.4203], ["O", 0.0359, 0.8636, 0.5031], ["N", 0.9805, 0.4244, 0.2174], ["Al", 0.9881, 0.4135, 0.5244], ["Al", 0.7132, 0.337, 0.8575], ["N", 0.7232, 0.776, 0.5479], ["O", 0.242, 0.4019, 0.2063], ["Al", 0.4079, 0.5296, 0.432], ["O", 0.4742, 0.0014, 0.2601], ["O", 0.8399, 0.2183, 0.7699], ["O", 0.6833, 0.1804, 0.3212], ["O", 0.3391, 0.3479, 0.4288], ["Al", 0.5835, 0.6805, 0.3255], ["N", 0.0504, 0.5894, 0.4952], ["O", 0.8102, 0.2541, 0.8729], ["Hf", 0.2675, 0.6925, 0.4894], ["O", 0.1181, 0.8538, 0.6563], ["O", 0.4591, 0.2131, 0.4436], ["O", 0.314, 0.5477, 0.482], ["O", 0.2839, 0.9773, 0.5603], ["Al", 0.9527, 0.4062, 0.627], ["Al", 0.4741, 0.092, 0.3157], ["O", 0.5941, 0.2136, 0.6969], ["O", 0.9296, 0.2101, 0.3081], ["Al", 0.6098, 0.0593, 0.6924], ["N", 0.9526, 0.3195, 0.4636], ["Al", 0.9165, 0.9014, 0.5334], ["O", 0.9747, 0.8031, 0.8158], ["O", 0.2313, 0.8031, 0.7679], ["O", 0.1934, 0.0157, 0.4238], ["O", 0.0349, 0.2741, 0.8468], ["O", 0.8667, 0.4787, 0.8266], ["Al", 0.6687, 0.8908, 0.5108], ["Al", 0.2541, 0.5858, 0.6108], ["N", 0.6924, 0.6533, 0.8177], ["O", 0.2015, 0.04, 0.7524], ["O", 0.876, 0.9754, 0.759], ["O", 0.5964, 0.4349, 0.6362], ["O", 0.4314, 0.6342, 0.3741], ["O", 0.4989, 0.2587, 0.3401], ["N", 0.335, 0.2198, 0.6354], ["O", 0.4697, 0.0084, 0.3821], ["O", 0.2225, 0.6714, 0.4093], ["O", 0.292, 0.8834, 0.4662], ["Hf", 0.9353, 0.1477, 0.7126], ["O", 0.6088, 0.212, 0.8077], ["O", 0.5573, 0.1581, 0.5953], ["Al", 0.3999, 0.3007, 0.4866], ["Hf", 0.4245, 0.9344, 0.5916], ["Al", 0.178, 0.511, 0.2244], ["O", 0.28, 0.0173, 0.3322], ["O", 0.585, 0.59, 0.4467], ["Hf", 0.2208, 0.8635, 0.3882], ["O", 0.0177, 0.3499, 0.6798], ["Al", 0.5179, 0.2481, 0.6416], ["Al", 0.9771, 0.6988, 0.4754], ["O", 0.8291, 0.7967, 0.6521], ["Al", 0.2243, 0.99, 0.491], ["Al", 0.2522, 0.5917, 0.3511], ["N", 0.371, 0.5954, 0.7405], ["N", 0.9449, 0.0088, 0.8892], ["Al", 0.6783, 0.0895, 0.8002], ["Al", 0.8502, 0.6142, 0.7912], ["Hf", 0.857, 0.3607, 0.2895], ["O", 0.6549, 0.1722, 0.4902], ["Al", 0.1691, 0.4762, 0.7189], ["N", 0.4976, 0.4325, 0.5357], ["Hf", 0.2918, 0.1872, 0.3756], ["O", 0.3248, 0.7308, 0.568], ["O", 0.5217, 0.7781, 0.6539], ["O", 0.1715, 0.2973, 0.7426], ["Al", 0.2429, 0.1855, 0.7136], ["Hf", 0.8339, 0.8755, 0.8212], ["Al", 0.1849, 0.3666, 0.8077], ["O", 0.7303, 0.4197, 0.2659], ["O", 0.7337, 0.9996, 0.8434], ["O", 0.2502, 0.1575, 0.5174], ["O", 0.3169, 0.7689, 0.3264], ["Al", 0.4355, 0.404, 0.6013], ["N", 0.7388, 0.0616, 0.4027], ["O", 0.4326, 0.9478, 0.668], ["O", 0.0649, 0.0885, 0.6798], ["Hf", 0.0007, 0.4922, 0.4147], ["O", 0.7149, 0.4748, 0.7479], ["O", 0.3655, 0.51, 0.627], ["O", 0.1358, 0.4273, 0.3836], ["O", 0.0171, 0.7163, 0.4083], ["Hf", 0.3649, 0.788, 0.7266], ["Hf", 0.5429, 0.8771, 0.3919], ["O", 0.2652, 0.3012, 0.316], ["H", 0.9495, 0.4872, 0.1999], ["H", 0.5412, 0.6397, 0.2346], ["H", 0.5215, 0.3985, 0.2186], ["H", 0.9495, 0.3418, 0.1928], ["H", 0.0504, 0.0492, 0.8911], ["H", 0.5214, 0.3499, 0.8952], ["H", 0.6729, 0.6125, 0.8547], ["H", 0.9065, 0.9465, 0.9213]]}, "structure_after_r2scan": {"lattice_angstrom": [[11.0, 0.0, 0.0], [-5.5, 9.526, 0.0], [0.0, 0.0, 25.86]], "sites_fractional": [["Mo", 0.127, 0.6883, 0.0493], ["S", 0.7921, 0.3565, 0.9892], ["S", 0.7928, 0.3542, 0.1094], ["Mo", 0.2941, 0.0206, 0.0497], ["S", 0.9596, 0.6882, 0.9891], ["S", 0.9607, 0.688, 0.1104], ["Mo", 0.1273, 0.1881, 0.0481], ["S", 0.7904, 0.8515, 0.9905], ["S", 0.7933, 0.8554, 0.1105], ["Mo", 0.2936, 0.5195, 0.0488], ["S", 0.957, 0.1876, 0.9877], ["S", 0.961, 0.1889, 0.1088], ["Mo", 0.4591, 0.8534, 0.0499], ["S", 0.1273, 0.522, 0.9884], ["S", 0.128, 0.5208, 0.1084], ["Mo", 0.4594, 0.3537, 0.0486], ["S", 0.1285, 0.0195, 0.9897], ["S", 0.1276, 0.023, 0.1098], ["Mo", 0.625, 0.6871, 0.0507], ["S", 0.294, 0.3542, 0.9875], ["S", 0.2932, 0.3523, 0.1086], ["Mo", 0.7921, 0.0209, 0.0493], ["S", 0.4605, 0.6877, 0.9893], ["S", 0.4573, 0.6854, 0.1107], ["Mo", 0.6263, 0.1875, 0.0493], ["S", 0.2939, 0.8542, 0.9892], ["S", 0.2928, 0.8542, 0.1103], ["Mo", 0.7931, 0.5221, 0.0498], ["S", 0.4597, 0.1864, 0.9887], ["S", 0.4603, 0.1881, 0.1099], ["Mo", 0.9601, 0.8543, 0.05], ["S", 0.627, 0.5238, 0.9899], ["S", 0.6247, 0.5192, 0.1105], ["Mo", 0.9595, 0.3552, 0.0485], ["S", 0.625, 0.0198, 0.989], ["S", 0.6263, 0.021, 0.1101], ["O", 0.9727, 0.693, 0.7337], ["O", 0.4424, 0.3121, 0.747], ["O", 0.6152, 0.6085, 0.7088], ["O", 0.87, 0.0018, 0.4965], ["O", 0.0784, 0.1585, 0.3831], ["Al", 0.073, 0.6783, 0.6752], ["N", 0.7766, 0.0611, 0.6669], ["O", 0.2796, 0.6956, 0.2151], ["N", 0.6343, 0.9691, 0.5671], ["O", 0.7686, 0.415, 0.4117], ["Al", 0.6052, 0.419, 0.3046], ["Al", 0.5919, 0.2924, 0.7547], ["Al", 0.1094, 0.2965, 0.3357], ["Al", 0.4777, 0.6135, 0.6811], ["Al", 0.9564, 0.3636, 0.8164], ["Hf", 0.5086, 0.5132, 0.7777], ["O", 0.0418, 0.9943, 0.5871], ["Al", 0.7646, 0.0678, 0.3314], ["N", 0.6372, 0.8744, 0.3218], ["Hf", 0.7774, 0.5832, 0.6765], ["N", 0.6626, 0.5724, 0.3463], ["O", 0.5755, 0.9688, 0.7545], ["Al", 0.0205, 0.9213, 0.651], ["O", 0.8022, 0.6123, 0.4778], ["N", 0.2186, 0.6351, 0.6752], ["O", 0.5364, 0.8197, 0.4682], ["Hf", 0.9361, 0.1397, 0.4372], ["Al", 0.6968, 0.1606, 0.5557], ["Al", 0.6522, 0.598, 0.5129], ["N", 0.915, 0.5321, 0.6463], ["Al", 0.7154, 0.5513, 0.4118], ["Hf", 0.7156, 0.883, 0.6234], ["Hf", 0.4322, 0.808, 0.2639], ["O", 0.1174, 0.4675, 0.7841], ["O", 0.9762, 0.4994, 0.3381], ["O", 0.3655, 0.4345, 0.8322], ["O", 0.8592, 0.3036, 0.5727], ["O", 0.206, 0.4843, 0.2931], ["O", 0.4777, 0.3793, 0.2514], ["Al", 0.1208, 0.8604, 0.767], ["Al", 0.8988, 0.1416, 0.8791], ["O", 0.1098, 0.457, 0.582], ["Al", 0.3426, 0.428, 0.2621], ["Al", 0.2356, 0.0963, 0.5834], ["N", 0.4821, 0.6264, 0.2654], ["O", 0.6307, 0.3993, 0.8873], ["Hf", 0.6379, 0.2044, 0.4222], ["O", 0.0441, 0.8621, 0.5039], ["N", 0.9828, 0.4218, 0.218], ["Al", 0.9954, 0.4106, 0.525], ["Al", 0.7282, 0.3363, 0.8589], ["N", 0.7316, 0.7741, 0.549], ["O", 0.2452, 0.407, 0.2055], ["Al", 0.4133, 0.5269, 0.432], ["O", 0.4824, 0.0035, 0.2613], ["O", 0.8541, 0.2166, 0.7721], ["O", 0.6877, 0.1802, 0.3248], ["O", 0.3457, 0.3453, 0.4287], ["Al", 0.5895, 0.6805, 0.3254], ["N", 0.0577, 0.5868, 0.4963], ["O", 0.8272, 0.2573, 0.8758], ["Hf", 0.2761, 0.6918, 0.4903], ["O", 0.129, 0.8516, 0.6578], ["O", 0.4676, 0.2111, 0.4449], ["O", 0.318, 0.5444, 0.4817], ["O", 0.2929, 0.9773, 0.5608], ["Al", 0.9626, 0.4023, 0.6277], ["Al", 0.4799, 0.0916, 0.3176], ["O", 0.6037, 0.2107, 0.6985], ["O", 0.9325, 0.2084, 0.3083], ["Al", 0.6193, 0.0569, 0.6928], ["N", 0.9566, 0.3174, 0.4634], ["Al", 0.9247, 0.8996, 0.5343], ["O", 0.9855, 0.8013, 0.8171], ["O", 0.2427, 0.8011, 0.7688], ["O", 0.1993, 0.0143, 0.4241], ["O", 0.0503, 0.2759, 0.8483], ["O", 0.88, 0.4783, 0.8277], ["Al", 0.676, 0.8884, 0.5121], ["Al", 0.2641, 0.584, 0.6111], ["N", 0.7036, 0.6524, 0.8185], ["O", 0.2089, 0.0366, 0.754], ["O", 0.8845, 0.9724, 0.7602], ["O", 0.6063, 0.4328, 0.6375], ["O", 0.4374, 0.6334, 0.3743], ["O", 0.5013, 0.258, 0.34], ["N", 0.344, 0.2182, 0.6366], ["O", 0.4756, 0.0063, 0.3833], ["O", 0.2325, 0.6727, 0.41], ["O", 0.2984, 0.8817, 0.4669], ["Hf", 0.9465, 0.1471, 0.7135], ["O", 0.6228, 0.2107, 0.8094], ["O", 0.5663, 0.1556, 0.5975], ["Al", 0.408, 0.2992, 0.4868], ["Hf", 0.4315, 0.9331, 0.5929], ["Al", 0.1821, 0.5156, 0.2258], ["O", 0.2862, 0.0149, 0.3328], ["O", 0.5901, 0.5876, 0.4471], ["Hf", 0.2267, 0.8614, 0.3888], ["O", 0.0298, 0.3487, 0.6809], ["Al", 0.527, 0.2465, 0.6433], ["Al", 0.9837, 0.6965, 0.4766], ["O", 0.8394, 0.7934, 0.6534], ["Al", 0.232, 0.9893, 0.4912], ["Al", 0.2581, 0.5908, 0.3518], ["N", 0.3821, 0.5926, 0.7413], ["N", 0.9668, 0.0136, 0.8879], ["Al", 0.6916, 0.0877, 0.8012], ["Al", 0.8612, 0.6129, 0.7927], ["Hf", 0.8586, 0.3579, 0.2908], ["O", 0.6593, 0.1657, 0.4921], ["Al", 0.1814, 0.4754, 0.7196], ["N", 0.5055, 0.4301, 0.5363], ["Hf", 0.2947, 0.1848, 0.3753], ["O", 0.3347, 0.7302, 0.569], ["O", 0.536, 0.7795, 0.6567], ["O", 0.1833, 0.2949, 0.7438], ["Al", 0.2523, 0.1822, 0.7146], ["Hf", 0.8448, 0.8742, 0.8222], ["Al", 0.1989, 0.3669, 0.8085], ["O", 0.7314, 0.4144, 0.2658], ["O", 0.7476, 0.0008, 0.846], ["O", 0.2569, 0.1565, 0.5177], ["O", 0.3176, 0.7666, 0.3263], ["Al", 0.4453, 0.4027, 0.602], ["N", 0.745, 0.0573, 0.4039], ["O", 0.4416, 0.9447, 0.6693], ["O", 0.0733, 0.0845, 0.6812], ["Hf", 0.0064, 0.4912, 0.4152], ["O", 0.7232, 0.4728, 0.7503], ["O", 0.3771, 0.5105, 0.6278], ["O", 0.1417, 0.4271, 0.3837], ["O", 0.0235, 0.7124, 0.4095], ["Hf", 0.3772, 0.7863, 0.7279], ["Hf", 0.547, 0.8738, 0.3936], ["O", 0.2669, 0.2989, 0.315], ["H", 0.9462, 0.4782, 0.199], ["H", 0.5474, 0.6395, 0.2351], ["H", 0.5251, 0.3958, 0.2187], ["H", 0.9582, 0.3373, 0.195], ["H", 0.0727, 0.0576, 0.8854], ["H", 0.5309, 0.3442, 0.892], ["H", 0.6831, 0.6132, 0.8556], ["H", 0.9386, 0.9514, 0.9198]]}, "definitions": "The barrier for holes is the channel's valence edge less the insulator's, and that for electrons is the insulator's conduction edge less the channel's. By our own rule, the glass's valence edge passes over one filled level for every 20 anions, which in oxides usually puts it 0.2 to 0.7 eV under the highest, and with nitrogen can put it further. Its conduction edge passes over up to as many empty levels that are spread over fewer than ten atoms.", "run_times": ["r²SCAN and HSE06 on the channel in our DFT code, 2 runs (3 to 12 atoms): 8 to 30 s each on 16 vCPUs (AMD EPYC, Intel Xeon).", "melt, quench and vibrations of the glass with PET-MAD, 6 runs (115 atoms): 2,195 to 2,621 s each on 4 vCPUs (AMD EPYC).", "r²SCAN relaxation of the glass in our DFT code, 6 runs (115 atoms): 187 to 512 s each on 16 vCPUs (AMD EPYC, Intel Xeon).", "levels of the glass in our DFT code, once with HSE06 and twice with dielectric-dependent PBE0, 6 runs (115 atoms): 289 to 539 s each on 16 vCPUs (AMD EPYC).", "melt and quench of the film with PET-MAD, 16 runs (144 atoms): 1,880 to 2,794 s each on 4 vCPUs (AMD EPYC).", "relaxation of the sheet on the film with PET-MAD and D3, 16 runs (180 atoms): 492 to 664 s each on 4 vCPUs (AMD EPYC).", "r²SCAN+rVV10 relaxation of the stack in our DFT code, 16 runs (180 atoms): 69 to 248 s each on 16 vCPUs (AMD EPYC, Intel Xeon)."]}